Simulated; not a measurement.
{"formula": "Ba4Nb3VO12", "space_group": "Im-3m", "property": "plasma frequency and Fermi velocity", "method": {"name": "r²SCAN+U (U = 1 eV on V)", "program": "The DFT code and BoltzTraP2 26.3.1", "known_error": "In our tests on 28 metals, its plasma frequencies missed the measured ones by 13% in the median and were mostly too high, most of all in the magnets Fe and FeSn, at 1.7 and 2.6 times the measured."}, "notes": ["BoltzTraP2 interpolated the bands from 47 irreducible k-points. The sums over the Fermi surface are at 300 K, without spin–orbit coupling. The plasma frequency is Drude's, unscreened. All electrons are taken to have one mean free path λ, which isn't calculated. Correlations that make electrons heavier are left out.", "These figures depend on the U, and this method can leave a real Mott insulator metallic.", "These are the figures of the magnetic order that is given, and can change much with that order.", "The remaining notes are on the crystal's structure and ground state.", "r²SCAN+U can choose the wrong magnetic order, or give one to a crystal that really has none."], "caution": "The crystal's structure or ground state is in some doubt; see the notes after the results.", "structure": {"cell": {"a": 8.178}, "sites": [["Ba", "8c", 0.25, 0.25, 0.25], ["Nb", "6b", 0, 0.5, 0.5], ["V", "2a", 0, 0, 0], ["O", "12d", 0.25, 0, 0.5], ["O", "12e", 0.2583, 0, 0]], "relaxed_in": "r²SCAN+U (U = 1 eV on V)", "starting_structure": "a calculated one from the Alexandria database"}, "values": {"plasma_frequency_eV": 2.02, "rms_fermi_velocity_1e5_m_per_s": 3.77, "resistivity_times_mean_free_path_1e-16_ohm_m2": 45.6, "spin_polarisation_of_current_percent": -100}, "ground_state": {"method": "r²SCAN+U", "program": "dft", "energy_above_hull_meV_per_atom": 15, "magnetic_order": "ferromagnetic", "kind_of_order_is_decided_in_this_method": false}, "notes_on_the_results": {"notes": ["The mean plasma frequency is 0.00 eV for the majority spin and 2.02 eV for the minority spin, which add in squares. In these sums the two spins have 0.00 and 0.15 states per eV and atom. With one relaxation time, the current's spin polarisation is 100%, in favour of the minority spin.", "The remaining notes are on the crystal's structure and ground state.", "The magnetic order is undecided, since the lowest states are too close to rank with confidence.", "The V ions lie on a symmetry axis and, by a rough count from the net moment, may have their d level partly filled. Uniform strains that split it led to no clearly lower state, but no run started from a Jahn–Teller distortion that alternates from ion to ion. So r²SCAN+U could have missed a gap that needs such a distortion, or an order of the orbitals or charges.", "The crystal comes out as a metal with its U, which suits insulators: a U favours moments, and an order of charges or orbitals that would open a gap can be missed."]}, "run_times": {"this_property": ["r²SCAN+U single point with band energies, 3 runs (20 atoms, 8×8×8 k-mesh, spin-polarised): from 21 s (bands at 20 k-points) to 73 s (bands at 320 k-points) on 16 vCPUs (AMD EPYC), summing to 1.9 min.", "BoltzTraP2, band interpolation and Boltzmann transport, 2 runs (20 atoms, 5 bands): 4 s (20 irreducible k-points) and 4 s (47 irreducible k-points) on 4 vCPUs (AMD EPYC).", "Together these used 32 vCPU-minutes."]}}